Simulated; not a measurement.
{"formula": "NH4F", "space_group": "P6_3mc", "property": "orbital make-up of the electronic states", "method": {"name": "r²SCAN+rVV10, with Löwdin's projections of the states", "program": "our DFT code", "known_error": "In our tests on 61 crystals, our DFT code and VASP agreed within 0.05 eV on a centre and 1 point on a share nine times in ten, but another choice of orbitals often changes a share by 10 to 60% of itself, and typically moves a centre by 0.1 eV, or by 0.3 for an early metal's d and 0.7 for a metal's p."}, "notes": ["Our DFT code projects the states on free atoms' orbitals, made orthogonal by Löwdin's method, and our own script averages over energy, so counts and shares are approximate.", "A shell's centre is the mean energy of the middle 80% of its filled states, over all its element's atoms, and its marks are the means around their 10% and 90% points. Its count includes its share of the bonds, so a formally empty shell has one too.", "What a shell has below the lowest energy that is counted, as in the 2s bands of N, O and F, is left out, so its count can be short.", "Energies are from the valence-band top, and states are counted down to −12 eV. A shell may have gaps between its marks, so its centre is a mean and needn't be a level. Weight in a distant band can pull a mark far out, and the centre too.", "The shares of the highest filled and the lowest empty state are means over any states that are degenerate with them. Those within 0.3 eV can differ, since a flatter band nearby can outweigh that state.", "The remaining notes are on the crystal's structure and ground state.", "A real form can lie above another if it is made at high pressure or temperature. DFT can also misrank two forms, as r²SCAN puts rutile above anatase, and hcp Co above bcc.", "In a crystal of molecules, the gap in r²SCAN+rVV10 was typically 35 to 45% narrower than by G₀W₀ in our tests."], "caution": "Some of these results are doubtful; see the notes after them.", "values": {"filled_shells": {"N 2p": {"electrons_per_atom": 4.3, "centre_eV": -4.81, "lower_mark_eV": -5.3, "upper_mark_eV": -1.3}, "H 1s": {"electrons_per_atom": 0.4, "centre_eV": -5.1, "lower_mark_eV": -5.3, "upper_mark_eV": -4.7}, "F 2p": {"electrons_per_atom": 5.7, "centre_eV": -0.41, "lower_mark_eV": -2.3, "upper_mark_eV": -0.1}}, "shares_within_0.3_eV_of_the_valence_band_top_percent": {"F 2p": 86, "N 2p": 13, "the rest": 1}, "shares_within_0.3_eV_of_the_conduction_band_bottom_percent": {"H 1s": 56, "the rest": 43}, "shares_of_the_highest_filled_state_percent": {"F 2p": 85, "N 2p": 14, "the rest": 1}, "shares_of_the_lowest_empty_state_percent": {"H 1s": 57, "the rest": 43}}, "structure": {"cell": {"a": 4.42, "c": 7.123}, "sites": [["N", "2b", "1/3", "2/3", 0], ["H", "2b", "1/3", "2/3", 0.1462], ["H", "6c", 0.4617, 0.5383, 0.9517], ["F", "2b", "1/3", "2/3", 0.3781]], "relaxed_in": "r²SCAN+rVV10", "starting_structure": "a measured one, of the deuterated compound, from the Crystallography Open Database"}, "ground_state": {"method": "r²SCAN+rVV10", "program": "our DFT code", "energy_above_hull_meV_per_atom": 11, "magnetic_order": "none"}, "notes_on_the_results": {"notes": ["The rest of the states lies in shells that aren't named, such as most elements' outer s, or in no orbital, as between the atoms. At the conduction-band bottom it is so large that the named shells are a poor description.", "The remaining notes are on the crystal's structure and ground state.", "The crystal lies 11 meV per atom above another structure of this formula, one from our own calculations in space group P-43m."]}, "run_times": {"this_property": ["Our DFT code, r²SCAN+rVV10 single point with density of states (12 atoms, 196 k-points, 1,800-point k-mesh for the density of states): 8 s on 16 vCPUs (AMD EPYC)."]}}